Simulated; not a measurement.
{"formula": "Ag6InF12", "space_group": "R-3", "property": "electric field gradients and quadrupole couplings", "method": {"name": "r²SCAN", "program": "dft", "known_error": "In our tests on 74 crystals, none a known magnet or with a U, 83 quadrupole couplings lay typically 10% from the measured ones, but small ones can be far off, and in four salts with nearly degenerate d orbitals Fe's Mössbauer splittings were mostly 1.6 to 3 times too large."}, "notes": ["The gradients are for atoms at rest. Vzz is the tensor's principal value of largest size. A coupling is the size of eQVzz/h, for the isotope's tabulated quadrupole moment Q (Stone, IAEA, INDC(NDS)-0833, 2021). A site's number counts its element's sites in the structure's order.", "Spin–orbit coupling is left out, which can move the gradients at and beside In. In our tests it moved some heavy elements' by next to nothing, and Bi's in Bi₂Se₃ by over half.", "The gradients are those of the magnetic state, whose order, uneven filling of the orbitals or slight distortion can give a site a gradient or an asymmetry that the structure's symmetry forbids. Where it makes a site's atoms differ, the largest is given. An NQR line leaves out the hyperfine field of that order, which would split it.", "The remaining notes are on the crystal's structure and ground state.", "r²SCAN can choose the wrong magnetic order, or give one to a crystal that really has none."], "caution": "The crystal's structure or ground state is in some doubt; see the notes after the results.", "structure": {"cell": {"a": 10.173, "c": 9.447}, "sites": [["Ag", "18f", 0.0419, 0.2528, 0.6503], ["In", "3a", 0, 0, 0], ["F", "18f", 0.0141, 0.2287, 0.3984], ["F", "18f", 0.0386, 0.188, 0.8814]], "relaxed_in": "r²SCAN", "starting_structure": "a calculated one from the Alexandria database"}, "values": {"sites": {"Ag": {"Vzz_1e21_V_per_m2": 6.61, "asymmetry": 0.39}, "In": {"Vzz_1e21_V_per_m2": 3.36, "asymmetry": 0.0, "Vzz_axis": "along c", "isotope": "115In", "quadrupole_coupling_size_MHz": 62.7, "highest_NQR_line_MHz": 10.4}, "F1": {"Vzz_1e21_V_per_m2": 7.66, "asymmetry": 0.44}, "F2": {"Vzz_1e21_V_per_m2": 7.61, "asymmetry": 0.34}}}, "ground_state": {"method": "r²SCAN", "program": "dft", "energy_above_hull_meV_per_atom": 9, "magnetic_order": "ferromagnetic"}, "notes_on_the_results": {"notes": ["By Löwdin's projections, In's p orbital along the axis of Vzz holds 0.32 electrons, and the two across it 0.34 each on average. These counts move charge from anions to cations, so they compare only between sites with like neighbours, and to about 0.03 electron. In our tests an imbalance of under 0.2 electron followed the gradient poorly.", "The remaining notes are on the crystal's structure and ground state.", "Without a U, the gap in r²SCAN of a compound with moments on an open d shell can be several times too narrow."]}, "run_times": {"this_property": ["r²SCAN single point with electric field gradients (19 atoms, 192 k-points, spin-polarised): 31 s on 16 vCPUs (AMD EPYC).", "r²SCAN single point (19 atoms, 192 k-points, spin-polarised): 29 s on 16 vCPUs (AMD EPYC).", "Together these used 16 vCPU-minutes."]}}